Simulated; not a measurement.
{"formula": "Mn7SiO12", "space_group": "I4_1/acd", "property": "the elastic constants, and the bulk, shear and Young's moduli", "method": {"name": "small strains, starting from the crystal as relaxed in PBE", "program": "our DFT code", "run_in": "PBE", "as_run": ["Our DFT code strained the relaxed crystal, in PBE."], "in_general": "The cell is strained slightly along each independent direction, its atoms are relaxed, and the elastic constants are read from the stresses, in the ground state's own method and magnetic order. The moduli are Hill's means for a dense polycrystal at 0 K. They say how a perfect crystal gives at first, and nothing of when it yields or breaks. Our DFT code, VASP or ABINIT gives the forces and stresses, and our own scripts fit the constants to them. Outside our DFT code they also relax the atoms, and they correct VASP's stress for its cutoff."}, "notes": ["Our DFT code strained the relaxed crystal, in PBE."], "structure": {"origin_choice": 2, "cell": {"a": 9.53, "c": 18.71}, "sites": [["Mn", "8b", 0, 0.25, 0.125], ["Mn", "16c", 0, 0, 0], ["Mn", "16e", 0.0364, 0, 0.25], ["Mn", "16f", 0.2308, 0.4808, 0.125], ["Si", "8a", 0, 0.25, 0.375], ["O", "32g", 0.0723, 0.1303, 0.9258], ["O", "32g", 0.0959, 0.1013, 0.6929], ["O", "32g", 0.1479, 0.068, 0.056]], "relaxed_in": "PBE", "starting_structure": "a measured one from the Crystallography Open Database"}, "values": {"bulk_modulus_in_GPa": 165, "shear_modulus_in_GPa": 67, "Young's_modulus_in_GPa": 177}, "notes_on_the_results": {"notes": ["Elastic constants in GPa (atoms relaxed under strains of about 1%, x along a and y in the plane of a and b, averaged over magnetic domains): C₁₁ = 238, C₁₂ = 120, C₁₃ = 124, C₃₃ = 279, C₄₄ = 75.7, C₆₆ = 57.1.", "A polycrystal, by Hill's mean: bulk modulus 165 GPa, shear modulus 67.0 GPa, Young's modulus 177 GPa, Poisson's ratio 0.32."]}, "run_times": {"this_calculation": ["Our DFT code, PBE relaxation in a fixed cell for the elastic constants, 3 runs (80 atoms, 5×5×5 k-mesh, spin-polarised): from 41 min (2 steps) to 3.4 h (14 steps) on 16 vCPUs (Intel Xeon), summing to 6.3 h.", "Our DFT code, PBE relaxation in a fixed cell for the elastic constants, 4 runs (80 atoms, 5×5×5 k-mesh, spin-polarised): from 98 min to 3.3 h (both of those: 7 steps) on 32 vCPUs (Intel Xeon), summing to 9.4 h.", "Our DFT code, PBE single point for the elastic constants (80 atoms, 5×5×5 k-mesh, spin-polarised): 44 min on 16 vCPUs (Intel Xeon).", "Together these used 412 vCPU-hours."]}}